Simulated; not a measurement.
{"formula": "NaInO2", "space_group": "R-3m", "property": "relaxed structure and ground state", "method": {"name": "vdW-DF-cx", "program": "VASP 6.6.1", "in_general": "The crystal is relaxed with density functional theory in VASP, a plane-wave PAW code, using vdW-DF-cx, a nonlocal van der Waals functional, with spin. DFT starts from a learned potential's guess (PET-MAD or PET-OMat) where that lies near the starting structure, and from the starting structure too where the guess goes far. A few collinear magnetic orders are tried wherever a moment survives, and the relaxation keeps the starting symmetry unless such an order lowers it. All this is at 0 K, for perfectly ordered crystals, without zero-point energy, spin–orbit coupling or a Hubbard U. VASP gives the energies, forces and stresses, and our own optimiser moves the atoms and the cell, with the stress corrected for the finite cutoff."}, "values": {"volume_Å3_per_atom": 12.54, "density_g_per_cm3": 5.62, "formation_energy_eV_per_atom": -1.743, "band_gap_eV": 2.08, "least_direct_gap_eV": 2.15, "magnetic_order": "none"}, "structure": {"cell": {"a": 3.25, "c": 16.452}, "sites": [["Na", "3a", 0, 0, 0], ["In", "3b", 0, 0, 0.5], ["O", "6c", 0, 0, 0.2381]], "relaxed_in": "vdW-DF-cx", "starting_structure": "a calculated one from the Materials Project", "before_relaxation": {"space_group": "R-3m", "cell": {"a": 3.246, "c": 16.278}, "sites": [["Na", "3a", 0, 0, 0], ["In", "3b", 0, 0, 0.5], ["O", "6c", 0, 0, 0.2384]]}}, "notes_on_the_results": {"notes": ["Relaxed NaInO₂: space group R-3m, 4 atoms in the primitive cell, 12.54 Å³ per atom, 5.62 g/cm³", "Neighbours: Na has 6 O at 2.44 Å [NaO₆ octahedron, angles 83 to 97°]. In has 6 O at 2.21 Å [InO₆ octahedron, angles 86 to 94°]. O has 3 In at 2.21 Å and 3 Na at 2.44 Å. The shortest Na–Na distance is 3.25 Å, In–In 3.25 Å and Na–In 3.32 Å.", "Formation energy: −1.743 eV per atom, from bcc Na (space group Im-3m), tetragonal In (space group I4/mmm) and O₂ molecules.", "Magnetism: no moments survive from a start with parallel spins.", "Band gap (vdW-DF-cx): 2.08 eV, indirect, from the zone-boundary point k = (0, 0, 1.5) to Γ. The least direct gap is 2.15 eV, at Γ. Here k is in the reciprocal axes of the conventional cell."]}, "run_times": {"this_calculation": ["VASP, vdW-DF-cx single point, 2 runs (4 atoms): 17 s (400 k-points) and 42 s (108 k-points, spin-polarised, light settings) on 16 vCPUs (AMD EPYC).", "The learned potential PET-OMat, finite-difference Hessian to precondition DFT's relaxation (4 atoms): 11 s on 4 vCPUs (Intel Xeon).", "VASP, vdW-DF-cx relaxation (4 atoms, 108 k-points, 3 steps): 34 s on 16 vCPUs (AMD EPYC).", "VASP, vdW-DF-cx single point with band energies (4 atoms, 196 k-points, bands at 169 k-points): 34 s on 16 vCPUs (AMD EPYC).", "Together these used 35 vCPU-minutes."]}}